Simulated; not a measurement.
{"formula": "La2Nb2Ge2N", "space_group": "I4/mmm", "property": "electric field gradients and quadrupole couplings", "method": {"name": "r²SCAN", "program": "dft", "known_error": "In our tests on 74 crystals, none a known magnet or with a U, 83 quadrupole couplings lay typically 10% from the measured ones, but small ones can be far off, and in four salts with nearly degenerate d orbitals Fe's Mössbauer splittings were mostly 1.6 to 3 times too large."}, "notes": ["The gradients are for atoms at rest. Vzz is the tensor's principal value of largest size. A coupling is the size of eQVzz/h, for the isotope's tabulated quadrupole moment Q (Stone, IAEA, INDC(NDS)-0833, 2021).", "The gradients are those of the magnetic state, whose order, uneven filling of the orbitals or slight distortion can give a site a gradient or an asymmetry that the structure's symmetry forbids. Where it makes a site's atoms differ, the largest is given. An NQR line leaves out the hyperfine field of that order, which would split it."], "caution": "Some of these results are doubtful; see the notes after them.", "values": {"sites": {"La": {"Vzz_1e21_V_per_m2": -2.71, "asymmetry": 0.0, "isotope": "139La", "quadrupole_coupling_size_MHz": 13.5, "highest_NQR_line_MHz": 2.89}, "Nb": {"Vzz_1e21_V_per_m2": -14.6, "asymmetry": 0.69, "Vzz_axis": "at right angles to c (towards a neighbouring N)", "isotope": "93Nb", "quadrupole_coupling_size_MHz": 113, "highest_NQR_line_MHz": 18.1}, "Ge": {"Vzz_1e21_V_per_m2": -1.4, "asymmetry": 0.0, "isotope": "73Ge", "quadrupole_coupling_size_MHz": 6.64, "highest_NQR_line_MHz": 1.11}, "N": {"Vzz_1e21_V_per_m2": 4.04, "asymmetry": 0.0, "isotope": "14N", "quadrupole_coupling_size_MHz": 2.0, "highest_NQR_line_MHz": 1.5}}}, "structure": {"cell": {"a": 4.251, "c": 16.224}, "sites": [["La", "4e", 0, 0, 0.1696], ["Nb", "4c", 0, 0.5, 0], ["Ge", "4e", 0, 0, 0.3824], ["N", "2a", 0, 0, 0]], "relaxed_in": "r²SCAN", "starting_structure": "a calculated one from the Alexandria database"}, "ground_state": {"method": "r²SCAN", "program": "dft", "energy_above_hull_meV_per_atom": 29, "magnetic_order": "antiferromagnetic"}, "notes_on_the_results": {"notes": ["By Löwdin's projections, Nb's d orbitals hold 4.06 electrons, and dxy + dx²−y² − (dxz + dyz)/2 − dz² is +0.20, with z along the axis of Vzz. These counts move charge from anions to cations, so they compare only between sites with like neighbours, and to about 0.03 electron. A positive imbalance makes Vzz more positive, but uneven p orbitals, which aren't counted, often outweigh it.", "At La, Ge and N, a coarser mesh of k-points may change the gradient by up to a quarter, or by 0.04 × 10²¹ V/m² where it is small.", "The remaining notes are on the crystal's structure and ground state.", "Each spin is spread over several atoms or lies between them. The spin density's absolute value adds up to 1.08 μB per formula unit, and the moments within atomic spheres, without their signs, to 0.26. The state that counts as parallel spins has a net moment of 1.06 μB per formula unit. DFT often gives a metal weak moments that the real one lacks, so this one's may not be real."]}, "run_times": {"this_property": ["r²SCAN single point with electric field gradients, 2 runs (14 atoms, spin-polarised): 1.9 min (288 k-points) and 3.2 min (676 k-points) on 4 vCPUs (Intel Xeon).", "r²SCAN single point (14 atoms, 288 k-points, spin-polarised): 2.2 min on 4 vCPUs (Intel Xeon).", "Together these used 29 vCPU-minutes."]}}